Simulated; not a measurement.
{"material": "SrSn₀.₇₅Ti₀.₂₅O₃/PbZrO₃ on Sr₀.₅Ca₀.₅Hf₀.₂₅Sn₀.₇₅O₃(001)", "family": "junctions of perovskite oxides", "design": {"substrate": "Sr0.5Ca0.5Hf0.25Sn0.75O3", "face": "001", "first": "SrSn0.75Ti0.25O3", "second": "PbZrO3"}, "junction": "SrSn₀.₇₅Ti₀.₂₅O₃/PbZrO₃ on Sr₀.₅Ca₀.₅Hf₀.₂₅Sn₀.₇₅O₃(001)", "structure": "perovskite", "substrate": "Sr₀.₅Ca₀.₅Hf₀.₂₅Sn₀.₇₅O₃", "face": "(001)", "method": {"program": "dft", "version": "0.2.0 for most permittivities and relaxations of superlattices", "settings": "PAW at 520 eV. Each layer is relaxed in r²SCAN as a strained bulk crystal. Its band edges are those of a dielectric-dependent hybrid, which is PBE0 with its share of exact exchange set once to the inverse of the layer's electronic permittivity in r²SCAN. r²SCAN adds the shifts from a finer k-mesh and from spin–orbit coupling. The potentials at the atoms of an r²SCAN superlattice line up the two layers, whose middles are held while the interfaces relax, and the barriers are the mean of its two interfaces'."}, "check_against_measurements": {"summary": "The barrier for holes was compared with five measured junctions (Schafranek et al., 2011; Treske et al., 2015; Baniecki et al., 2017; Kim et al., 2019; Hoffmann et al., 2026), which are too few for a verdict. Two of the five are photoemission values that their authors think 0.3 and 0.4 eV too small, and two more junctions were left out since laboratories disagree. Its mean error was 0.58 eV in a value, more than the measured values' mean size of 0.34 eV, and 0.43 eV in a change between two junctions, which beats predicting no change (0.73 eV) only through one of the five. Two barriers calculated as 1.1 eV were measured as 0.16 and 0.30 eV, and one calculated as −0.54 eV as 0.15 eV. HSE06, which hadn't been chosen beforehand, did better on the same five, with 0.37 eV in a value and 0.16 eV in a change. The barrier for electrons did worse than predicting no change, with a mean error of 1.2 eV on six junctions, whose values were derived from valence offsets and gaps, or from tunnelling fits that their authors call underestimates (Kim et al., 2017 and 2019; Cho et al., 2021). Alloys and the gaps are unchecked.", "properties": {"barrier for holes": {"bar": "missed, with too few cases, an error in a change of 0.43 eV, against a bar of 0.35 and 0.73 for predicting no change, and an error in a value of 0.58 eV, against a bar of 0.17", "least_change_taken_as_resolved": "0.75 eV"}}, "failed": {"barrier for electrons": "an error in a change of 0.83 eV, against a bar of 0.13 and 0.27 for predicting no change"}}, "warnings": "An alloy is one small ordered cell, the interfaces are undoped, and the atoms don't vibrate. Whether a layer could be grown, or would relax its strain, separate or take another structure, is untested. Each bulk layer keeps a centre of inversion, so a ferroelectric is calculated unpolarised. The superlattice's free planes can polarise. In five junctions with a titanate, barring their moves in the plane changed the r²SCAN line-up by up to 0.05 eV. Relaxed in the DFT code's r²SCAN, eleven alloys' lattice constants lay from 0.1% below to 0.8% above the interpolated ones, so an alloy's strains can be out by that much. Two B cations in equal amounts are in rock-salt order, whose gap may be far from a random alloy's. The layers share an AO plane at one interface and a BO₂ plane at the other, and the barriers are the mean of the two. Those planes leave no charge even where the cations' valences differ, so any electron gas is left out.", "definitions": "The barrier for electrons is the second layer's conduction edge less the first's, and that for holes is the first's valence edge less the second's. Of the four methods, the last is the result, and the only one that the check against measurements speaks of. The substrate only sets the lattice in the plane. Strain is positive under tension, against a lattice that in an alloy is interpolated linearly between calculated ones.", "barriers_from_the_first_layer_into_the_second_eV": {"r²SCAN": {"electrons": -0.036, "holes": -0.586}, "HSE06": {"electrons": -0.112, "holes": -0.936}, "dielectric-dependent hybrid": {"electrons": -0.289, "holes": -1.242}, "that hybrid with spin–orbit coupling": {"electrons": -0.641, "holes": -1.238}}, "calculated_alignment": "straddling (type I)", "layers": [{"material": "SrSn₀.₇₅Ti₀.₂₅O₃", "is_an_ordered_model_of_an_alloy": true, "strains_along_the_cell_vectors_in_the_plane_percent": [-0.04, -0.04], "principal_strains_in_the_plane_percent": [-0.04, -0.04], "strain_along_the_growth_percent": 0.1, "mean_bonds_A": {"Sn–O": 2.052, "Ti–O": 1.974}, "mean_B_O_B_angles_degrees": {"in the plane": 161.7, "across the plane": 162.1}, "electronic_permittivity_r2scan": 4.24, "share_of_exact_exchange": 0.236, "orbitals_of_the_edges_r2scan": {"valence": {"O 2p": 0.994}, "conduction": {"O 2s": 0.177, "O 2p": 0.18, "Sn 5s": 0.342, "Ti 4s": 0.014, "Ti 3d": 0.205, "Sr 4s": 0.006, "Sr 5s": 0.074}}, "gap_eV": {"r²SCAN": 3.578, "HSE06": 4.556, "dielectric-dependent hybrid": 5.162, "that hybrid with spin–orbit coupling": 5.166}, "structure_before_relaxing_A": {"symbols": ["O", "O", "O", "O", "O", "O", "O", "O", "O", "O", "O", "O", "Sn", "Sn", "Sn", "Ti", "Sr", "Sr", "Sr", "Sr"], "cell": [[5.671, 0.0, 0.0], [0.0, 5.671, 0.0], [0.0, 0.0, 8.024698]], "positions": [[1.275975, 1.559525, -0.200613], [4.111475, 1.275975, 0.200613], [1.559525, 4.395025, -0.200613], [4.395025, 4.111475, 0.200613], [0.283556, 0.0, 2.006174], [2.551944, 2.8355, 2.006174], [1.275975, 1.559525, 4.212962], [4.111475, 1.275975, 3.811736], [1.559525, 4.395025, 4.212962], [4.395025, 4.111475, 3.811736], [-0.283556, 0.0, 6.018523], [3.119056, 2.8355, 6.018523], [0.0, 0.0, 0.0], [2.8355, 2.8355, 0.0], [0.0, 0.0, 4.012349], [2.8355, 2.8355, 4.012349], [2.8355, 0.0, 2.006174], [0.0, 2.8355, 2.006174], [2.8355, 0.0, 6.018523], [0.0, 2.8355, 6.018523]]}, "structure_after_relaxing_A": {"symbols": ["O", "O", "O", "O", "O", "O", "O", "O", "O", "O", "O", "O", "Sn", "Sn", "Sn", "Ti", "Sr", "Sr", "Sr", "Sr"], "cell": [[5.671, 0.0, 0.0], [0.0, 5.671, 0.0], [0.005881, -0.037092, 8.03108]], "positions": [[1.19146, 1.613405, 7.782076], [4.019955, 1.185876, 0.232778], [1.656926, 4.448033, 7.798302], [4.485421, 4.020504, 0.249004], [0.335386, 0.046688, 2.014218], [2.544396, 2.857995, 2.063995], [1.380199, 1.503774, 4.234983], [4.151291, 1.358672, 3.80356], [1.52559, 4.275236, 4.22752], [4.296683, 4.130134, 3.796097], [5.341496, -0.083779, 6.016862], [3.132485, 2.775913, 5.967085], [0.0, 0.0, -0.0], [2.8355, 2.8355, -0.0], [0.002941, -0.018546, 4.01554], [2.838441, 2.816954, 4.01554], [2.858686, -0.113712, 2.05889], [-0.006417, 2.730829, 2.061842], [2.818195, 0.07662, 5.97219], [0.012298, 2.903079, 5.969238]]}}, {"material": "PbZrO₃", "is_an_ordered_model_of_an_alloy": false, "strains_along_the_cell_vectors_in_the_plane_percent": [-2.99, -2.99], "principal_strains_in_the_plane_percent": [-2.99, -2.99], "strain_along_the_growth_percent": 2.91, "mean_bonds_A": {"Zr–O": 2.092}, "mean_B_O_B_angles_degrees": {"in the plane": 152.7, "across the plane": 163.0}, "electronic_permittivity_r2scan": 5.97, "share_of_exact_exchange": 0.167, "orbitals_of_the_edges_r2scan": {"valence": {"O 2p": 0.751, "Pb 6s": 0.24}, "conduction": {"O 2s": 0.146, "O 2p": 0.083, "Zr 4s": 0.011, "Zr 5s": 0.01, "Zr 4d": 0.054, "Pb 6p": 0.693}}, "gap_eV": {"r²SCAN": 2.956, "HSE06": 3.508, "dielectric-dependent hybrid": 3.631, "that hybrid with spin–orbit coupling": 3.286}, "structure_before_relaxing_A": {"symbols": ["O", "O", "O", "O", "O", "O", "O", "O", "O", "O", "O", "O", "Zr", "Zr", "Zr", "Zr", "Pb", "Pb", "Pb", "Pb"], "cell": [[5.671, 0.0, 0.0], [0.0, 5.671, 0.0], [0.0, 0.0, 8.419134]], "positions": [[1.275975, 1.559525, -0.210491], [4.111475, 1.275975, 0.210491], [1.559525, 4.395025, -0.210491], [4.395025, 4.111475, 0.210491], [0.283533, 0.0, 2.104784], [2.551967, 2.8355, 2.104784], [1.275975, 1.559525, 4.420058], [4.111475, 1.275975, 3.999076], [1.559525, 4.395025, 4.420058], [4.395025, 4.111475, 3.999076], [-0.283533, 0.0, 6.314351], [3.119033, 2.8355, 6.314351], [0.0, 0.0, 0.0], [2.8355, 2.8355, 0.0], [0.0, 0.0, 4.209567], [2.8355, 2.8355, 4.209567], [2.8355, 0.0, 2.104784], [0.0, 2.8355, 2.104784], [2.8355, 0.0, 6.314351], [0.0, 2.8355, 6.314351]]}, "structure_after_relaxing_A": {"symbols": ["O", "O", "O", "O", "O", "O", "O", "O", "O", "O", "O", "O", "Zr", "Zr", "Zr", "Zr", "Pb", "Pb", "Pb", "Pb"], "cell": [[5.671, 0.0, 0.0], [0.0, 5.671, 0.0], [0.0, 0.0, 8.507599]], "positions": [[1.107895, 1.725954, 8.294396], [3.943395, 1.109546, 0.213203], [1.727605, 4.561454, 8.294396], [4.563105, 3.945046, 0.213203], [0.314481, 0.044639, 2.1269], [2.521019, 2.880139, 2.1269], [1.107895, 1.725954, 4.467003], [3.943395, 1.109546, 4.040596], [1.727605, 4.561454, 4.467003], [4.563105, 3.945046, 4.040596], [5.356519, -0.044639, 6.380699], [3.149981, 2.790861, 6.380699], [0.0, 0.0, -0.0], [2.8355, 2.8355, -0.0], [0.0, -0.0, 4.2538], [2.8355, 2.8355, 4.2538], [2.809681, -0.10051, 2.1269], [0.025819, 2.73499, 2.1269], [2.861319, 0.10051, 6.380699], [-0.025819, 2.93601, 6.380699]]}}], "superlattice": {"thicknesses_A": {"PbZrO₃": 23.4, "SrSn₀.₇₅Ti₀.₂₅O₃": 26.1}, "atoms_held": [1, 3, 6, 8, 11, 14, 17, 20, 23, 26, 29, 31, 34, 36, 39, 42, 45, 48, 51, 53, 56, 59, 63, 66, 70, 73, 76, 79, 82, 85, 89, 92, 95, 98, 102, 105, 108, 111, 115, 118], "structure_before_relaxing_A": {"symbols": ["O", "O", "O", "O", "O", "O", "O", "O", "O", "O", "O", "O", "O", "O", "O", "O", "O", "O", "O", "O", "O", "O", "O", "O", "O", "O", "O", "O", "O", "O", "O", "O", "O", "Zr", "Zr", "Zr", "Zr", "Zr", "Zr", "Zr", "Zr", "Zr", "Zr", "Zr", "Pb", "Pb", "Pb", "Pb", "Pb", "Pb", "Pb", "Pb", "Pb", "Pb", "Pb", "O", "O", "O", "O", "O", "O", "O", "O", "O", "O", "O", "O", "O", "O", "O", "O", "O", "O", "O", "O", "O", "O", "O", "O", "O", "O", "O", "O", "O", "O", "O", "O", "O", "O", "O", "O", "O", "O", "O", "Sn", "Sn", "Sn", "Sn", "Sn", "Sn", "Sn", "Sn", "Sn", "Sn", "Ti", "Ti", "Ti", "Sr", "Sr", "Sr", "Sr", "Sr", "Sr", "Sr", "Sr", "Sr", "Sr", "Sr", "Sr", "Sr"], "cell": [[5.671, 0.0, 0.0], [0.0, 5.671, 0.0], [0.019113, -0.120549, 49.496907]], "positions": [[1.127008, 1.605405, 49.283704], [1.107895, 1.725954, 8.294396], [1.107895, 1.725954, 16.801995], [3.943395, 1.109546, 8.720802], [3.943395, 1.109546, 17.228401], [1.746718, 4.440905, 49.283704], [1.727605, 4.561454, 8.294396], [1.727605, 4.561454, 16.801995], [4.563105, 3.945046, 8.720802], [4.563105, 3.945046, 17.228401], [0.314481, 0.044639, 2.1269], [0.314481, 0.044639, 10.634499], [0.314481, 0.044639, 19.142098], [2.521019, 2.880139, 2.1269], [2.521019, 2.880139, 10.634499], [2.521019, 2.880139, 19.142098], [1.107895, 1.725954, 4.467003], [1.107895, 1.725954, 12.974602], [1.107895, 1.725954, 21.482201], [3.943395, 1.109546, 4.040596], [3.943395, 1.109546, 12.548195], [3.943395, 1.109546, 21.055794], [1.727605, 4.561454, 4.467003], [1.727605, 4.561454, 12.974602], [1.727605, 4.561454, 21.482201], [4.563105, 3.945046, 4.040596], [4.563105, 3.945046, 12.548195], [4.563105, 3.945046, 21.055794], [5.356519, 5.626361, 6.380699], [5.356519, 5.626361, 14.888298], [3.149981, 2.790861, 6.380699], [3.149981, 2.790861, 14.888298], [3.149981, 2.790861, 23.395897], [0.0, 0.0, -0.0], [5.671, 0.0, 8.507599], [5.671, 0.0, 17.015198], [2.8355, 2.8355, 8.507599], [2.8355, 2.8355, 17.015198], [5.671, 0.0, 4.2538], [5.671, 0.0, 12.761399], [5.671, 0.0, 21.268998], [2.8355, 2.8355, 4.2538], [2.8355, 2.8355, 12.761399], [2.8355, 2.8355, 21.268998], [2.809681, 5.57049, 2.1269], [2.809681, 5.57049, 10.634499], [2.809681, 5.57049, 19.142098], [0.025819, 2.73499, 2.1269], [0.025819, 2.73499, 10.634499], [0.025819, 2.73499, 19.142098], [2.861319, 0.10051, 6.380699], [2.861319, 0.10051, 14.888298], [5.645181, 2.93601, 6.380699], [5.645181, 2.93601, 14.888298], [5.645181, 2.93601, 23.395897], [1.187049, 1.641224, 25.154663], [1.19293, 1.604132, 33.185743], [1.198811, 1.56704, 41.216823], [4.021425, 1.176603, 25.636445], [4.027306, 1.139511, 33.667525], [4.033187, 1.102419, 41.698605], [4.019955, 1.185876, 0.232778], [1.652515, 4.475852, 25.170889], [1.658396, 4.43876, 33.201969], [1.664277, 4.401668, 41.233049], [4.486891, 4.011231, 25.652671], [4.492772, 3.974139, 33.683751], [4.498653, 3.937047, 41.714831], [4.485421, 4.020504, 0.249004], [0.336856, 0.037415, 27.417885], [0.342737, 0.000323, 35.448965], [0.348618, -0.036769, 43.480045], [2.545866, 2.848722, 27.467662], [2.551747, 2.81163, 35.498742], [2.557628, 2.774538, 43.529822], [1.381669, 1.494501, 29.63865], [1.38755, 1.457409, 37.66973], [1.393431, 1.420317, 45.70081], [4.152761, 1.349399, 29.207227], [4.158642, 1.312307, 37.238307], [4.164523, 1.275215, 45.269387], [1.52706, 4.265963, 29.631187], [1.532941, 4.228871, 37.662267], [1.538822, 4.191779, 45.693347], [4.298153, 4.120861, 29.199764], [4.304034, 4.083769, 37.230844], [4.309915, 4.046677, 45.261924], [5.337085, -0.05596, 23.389449], [5.342966, 5.577948, 31.420529], [5.348847, 5.540856, 39.451609], [5.354728, 5.503764, 47.482689], [3.133955, 2.76664, 31.370752], [3.139836, 2.729548, 39.401832], [3.145717, 2.692456, 47.432912], [5.67247, -0.009273, 25.403667], [5.678351, -0.046365, 33.434747], [5.684232, -0.083457, 41.465827], [2.83697, 2.826227, 25.403667], [2.842851, 2.789135, 33.434747], [2.848732, 2.752043, 41.465827], [2.8355, 2.8355, -0.0], [5.675411, -0.027819, 29.419207], [5.681292, -0.064911, 37.450287], [5.687173, -0.102003, 45.481367], [2.839911, 2.807681, 29.419207], [2.845792, 2.770589, 37.450287], [2.851673, 2.733497, 45.481367], [2.860156, 5.548015, 27.462557], [2.866037, 5.510923, 35.493637], [2.871918, 5.473831, 43.524717], [5.666053, 2.721556, 27.465509], [5.671934, 2.684464, 35.496589], [5.677815, 2.647372, 43.527669], [2.813784, 0.104439, 23.344777], [2.819665, 0.067347, 31.375857], [2.825546, 0.030255, 39.406937], [2.831427, -0.006837, 47.438017], [0.013768, 2.893806, 31.372905], [0.019649, 2.856714, 39.403985], [0.02553, 2.819622, 47.435065]]}, "structure_after_relaxing_A": {"symbols": ["O", "O", "O", "O", "O", "O", "O", "O", "O", "O", "O", "O", "O", "O", "O", "O", "O", "O", "O", "O", "O", "O", "O", "O", "O", "O", "O", "O", "O", "O", "O", "O", "O", "Zr", "Zr", "Zr", "Zr", "Zr", "Zr", "Zr", "Zr", "Zr", "Zr", "Zr", "Pb", "Pb", "Pb", "Pb", "Pb", "Pb", "Pb", "Pb", "Pb", "Pb", "Pb", "O", "O", "O", "O", "O", "O", "O", "O", "O", "O", "O", "O", "O", "O", "O", "O", "O", "O", "O", "O", "O", "O", "O", "O", "O", "O", "O", "O", "O", "O", "O", "O", "O", "O", "O", "O", "O", "O", "O", "Sn", "Sn", "Sn", "Sn", "Sn", "Sn", "Sn", "Sn", "Sn", "Sn", "Ti", "Ti", "Ti", "Sr", "Sr", "Sr", "Sr", "Sr", "Sr", "Sr", "Sr", "Sr", "Sr", "Sr", "Sr", "Sr"], "cell": [[5.671, 0.0, 0.0], [0.0, 5.671, 0.0], [0.019113, -0.120549, 49.496907]], "positions": [[1.215473, 1.539198, 49.265215], [1.107895, 1.725954, 8.294396], [1.10994, 1.724643, 16.793371], [3.943395, 1.109546, 8.720802], [3.943558, 1.108182, 17.220227], [1.681582, 4.35638, 49.279653], [1.727605, 4.561454, 8.294396], [1.724753, 4.557404, 16.801956], [4.563105, 3.945046, 8.720802], [4.568297, 3.94114, 17.229787], [0.30398, 0.024238, 2.152903], [0.314481, 0.044639, 10.634499], [0.309074, 0.062946, 19.136229], [2.527845, 2.868387, 2.119569], [2.521019, 2.880139, 10.634499], [2.526491, 2.829397, 19.137019], [1.101393, 1.735643, 4.458867], [1.107895, 1.725954, 12.974602], [1.143742, 1.692415, 21.5142], [3.932588, 1.099676, 4.042564], [3.943395, 1.109546, 12.548195], [3.930887, 1.094737, 21.091732], [1.733412, 4.566477, 4.463137], [1.727605, 4.561454, 12.974602], [1.735001, 4.566678, 21.480034], [4.573232, 3.936644, 4.043364], [4.563105, 3.945046, 12.548195], [4.57304, 3.934385, 21.024506], [5.358103, 5.631446, 6.383884], [5.356519, 5.626361, 14.888298], [3.146344, 2.791039, 6.374057], [3.149981, 2.790861, 14.888298], [3.143654, 2.789521, 23.365218], [0.003298, 0.007737, 0.047427], [5.671, 0.0, 8.507599], [5.672572, 0.001388, 17.011888], [2.8355, 2.8355, 8.507599], [2.835897, 2.840329, 17.013796], [5.672771, 0.006074, 4.262863], [5.671, 0.0, 12.761399], [5.667056, -0.006809, 21.260269], [2.834854, 2.839436, 4.242726], [2.8355, 2.8355, 12.761399], [2.837297, 2.853304, 21.258103], [2.81947, 5.598769, 2.116537], [2.809681, 5.57049, 10.634499], [2.816512, 5.622199, 19.160042], [0.013044, 2.777999, 2.121653], [0.025819, 2.73499, 10.634499], [0.02477, 2.737883, 19.120566], [2.860762, 0.101801, 6.38042], [2.861319, 0.10051, 14.888298], [5.644361, 2.934537, 6.380389], [5.645181, 2.93601, 14.888298], [5.668711, 2.903641, 23.374541], [1.204249, 1.628635, 25.163791], [1.19293, 1.604132, 33.185743], [1.197615, 1.567215, 41.217208], [4.030067, 1.188401, 25.649971], [4.027306, 1.139511, 33.667525], [4.032407, 1.100788, 41.698236], [3.969094, 1.166545, 0.208258], [1.669553, 4.494125, 25.210819], [1.658396, 4.43876, 33.201969], [1.664841, 4.402225, 41.23157], [4.466056, 4.038462, 25.712451], [4.492772, 3.974139, 33.683751], [4.500033, 3.935382, 41.712728], [4.502957, 3.974822, 0.214862], [0.336732, 0.055979, 27.419576], [0.342737, 0.000323, 35.448965], [0.347841, -0.040359, 43.479573], [2.539073, 2.834407, 27.479281], [2.551747, 2.81163, 35.498742], [2.557198, 2.776703, 43.528251], [1.384433, 1.491607, 29.650751], [1.38755, 1.457409, 37.66973], [1.397922, 1.416046, 45.697493], [4.155869, 1.354346, 29.219181], [4.158642, 1.312307, 37.238307], [4.166111, 1.275486, 45.267487], [1.523351, 4.263102, 29.631898], [1.532941, 4.228871, 37.662267], [1.537822, 4.18801, 45.695747], [4.294188, 4.124144, 29.202466], [4.304034, 4.083769, 37.230844], [4.309184, 4.045751, 45.26565], [5.365353, -0.04002, 23.356129], [5.342557, 5.574609, 31.42176], [5.348847, 5.540856, 39.451609], [5.385145, 5.518928, 47.483945], [3.134389, 2.771, 31.374426], [3.139836, 2.729548, 39.401832], [3.146098, 2.688968, 47.430658], [5.664815, -0.015215, 25.396618], [5.678351, -0.046365, 33.434747], [5.684064, -0.084074, 41.465287], [2.842559, 2.83658, 25.426663], [2.842851, 2.789135, 33.434747], [2.848496, 2.751745, 41.466478], [2.831433, 2.839976, 0.017994], [5.675551, -0.027342, 29.420469], [5.681292, -0.064911, 37.450287], [5.686987, -0.104336, 45.480178], [2.839743, 2.807831, 29.428634], [2.845792, 2.770589, 37.450287], [2.853439, 2.730477, 45.484872], [2.858373, 5.557487, 27.47567], [2.866037, 5.510923, 35.493637], [2.871017, 5.472138, 43.523519], [5.666613, 2.718549, 27.483849], [5.671934, 2.684464, 35.496589], [5.678155, 2.646657, 43.52551], [2.806294, 0.145486, 23.385851], [2.820398, 0.065506, 31.379247], [2.825546, 0.030255, 39.406937], [2.840855, -0.011959, 47.426776], [0.013258, 2.893896, 31.377153], [0.019649, 2.856714, 39.403985], [0.027899, 2.811988, 47.421966]]}}, "run_times": ["r²SCAN relaxation of a strained layer in the DFT code, 4 runs (20 atoms): 32 to 94 s each on 16 vCPUs (AMD EPYC, Intel Xeon).", "r²SCAN bands and permittivity of a strained layer in the DFT code, 2 runs (20 atoms): 101 to 149 s each on 16 vCPUs (AMD EPYC, Intel Xeon).", "r²SCAN, HSE06, dielectric-dependent hybrid and spin–orbit levels of a strained layer in the DFT code, 2 runs (20 atoms): 183 to 266 s each on 16 vCPUs (AMD EPYC, Intel Xeon).", "r²SCAN relaxation of the superlattice (120 atoms): 399 s on 16 vCPUs (Intel Xeon)."]}